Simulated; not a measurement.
{"formula": "TbReB4", "space_group": "Pbam", "property": "optical response and colour of a metal", "method": {"name": "r²SCAN", "program": "our DFT code", "known_error": "In our tests on 21 metals, its reflectance near 633 nm missed the measured one by 4 percentage points in the median, but by 19 to 28 in copper, TiN and AuAl₂, and in an earlier test by 38 in VN."}, "notes": ["The spectrum is that of independent particles, without local fields or spin–orbit coupling. The free electrons' damping isn't calculated, but taken as 0.1 eV. The transitions between bands are smeared by 0.1 eV, and their lifetimes, which would smooth peaks and dips, are left out.", "A reflectance is a flat surface's at normal incidence, and the colour is that of its mirror reflection in daylight. They and ε are means over polarisations. The film is free-standing and has that mean ε, and the sunlight is AM1.5G. The sphere is far smaller than the wavelength, and a value for a range is a mean over photon energy.", "The 4f electrons of Tb are held in the core, so every transition from or to them is missing.", "The lowest plasmon is taken as the first energy at which ε₁ rises through zero with an ε₂ under 2, or under 5 if that zero is sharp. The strongest peak of energy loss can lie far higher. Over 8 eV ε₁ often grazes zero, so the plasmon can be many eV wide, and another zero could have counted. Its energy hasn't been tested against measurement.", "The remaining notes are on the crystal's structure and ground state.", "Tb is calculated as trivalent, with its 4f electrons held in the core, so their moment and levels are left out. Its PAW file is pslibrary's, regenerated with an added f projector that was set by agreement with VASP.", "The ground state's values with spin–orbit coupling are our DFT code's without it, plus the changes that VASP finds in r²SCAN, since our DFT code can't add it with our PAW files that hold 4f electrons in the core."], "values": {"unscreened_plasma_energy_of_free_electrons_eV": 2.54, "least_unscreened_plasma_energy_over_polarisations_eV": 2.02, "polarisation_of_plasmon_and_onset": "along a", "lowest_plasmon_eV": 21.31, "interband_onset_eV": null, "reflectance_percent": {"450 nm": 42, "550 nm": 44, "633 nm": 44, "650 nm": 45}, "permittivity_at_633_nm": {"ε1": 8.1, "ε2": 16}, "interband_ε2": {"0.5 eV": 57, "0.75 eV": 21, "1 eV": 11, "1.25 eV": 16, "1.5 eV": 17, "2 eV": 15, "3 eV": 13, "5 eV": 11}, "colour_CIELAB": {"L*": 72, "a*": -1, "b*": 2, "C*": 2}, "sunlight_absorbed_by_an_opaque_piece_percent": 53, "daylight_through_a_10_nm_film_percent": 28, "width_of_hyperbolic_range_eV": 0.0, "absorption_of_a_small_sphere_in_water_um2_per_um3": {"400 to 700 nm": 12, "700 to 1350 nm": 5.0}, "mean_interband_ε2_from_800_to_2500_nm": 21}, "structure": {"cell": {"a": 5.972, "b": 11.553, "c": 3.616}, "sites": [["Tb", "4g", 0.1258, 0.1503, 0], ["Re", "4g", 0.1319, 0.4134, 0], ["B", "4h", 0.0234, 0.6916, 0.5], ["B", "4h", 0.1136, 0.5471, 0.5], ["B", "4h", 0.1375, 0.9685, 0.5], ["B", "4h", 0.214, 0.8156, 0.5]], "relaxed_in": "r²SCAN", "starting_structure": "a calculated one from the Materials Project"}, "ground_state": {"method": "r²SCAN", "program": "our DFT code", "energy_above_hull_meV_per_atom": 0, "magnetic_order_without_4f_moments": "none"}, "notes_on_the_results": {"notes": ["The free electrons' plasma energy is 2.54 eV (2.9 along a, 2.0 along b and 2.6 along c). The plasmon is given for light polarised along a, where the crystal conducts best. That polarisation's ε₁ first rises through zero at 0.98 eV, but with an ε₂ of 12 that is too damped to count as a plasmon. The lowest zero that is sharp, or has little loss, is the plasmon at 21.31 eV.", "Up to 8 eV, the mean ε₂ of the transitions between bands has a local peak of 21 at 1.7 eV. For light polarised along a, the ε₂ of the transitions between bands is already over 1 at 0.3 eV, the lowest energy that is looked at, so no onset is given. A clear window, in which it stays under 1 just above the plasmon, is looked for only where the plasmon lies under 5 eV.", "At 633 nm, depending on the polarisation, it reflects 43% along a, 43% along b and 47% along c, a contrast of 5 points by the unrounded values.", "The absorption of a small sphere of it in water has no strong, clear peak between 0.5 and 5 eV, but rises to 36 μm² per μm³ by 5 eV. The sphere's plasmon needs ε₁ near −3.5 and a small ε₂.", "From 6.26 eV to 8 eV, the highest that is looked at, ε₁ is negative for one polarisation and positive for another, and that is the widest of several such stretches. But to count as hyperbolic it has to be larger in size than ε₂ in both, and no such range is 0.05 eV wide. Within that stretch it comes nearest at 7.56 eV, where ε is 2.2 + 7.8i along a, 1.1 + 8.1i along b and −2.2 + 8.3i along c."]}, "run_times": {"this_property": ["Our DFT code, r²SCAN single point with independent-particle optics (24 atoms, 240 k-points, 124 empty bands): 16 min on 16 vCPUs (AMD EPYC)."]}}